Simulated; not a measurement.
{"film": "amorphous SnO₂", "guest": "Co", "method": "Plane-wave PAW DFT in our DFT code, at Γ, in fixed periodic cells with one added atom of the guest. Many starts were proposed by a learned potential, and r²SCAN found every structure here, with a cutoff of 330 eV, coarse grids and a held total spin. Energies are single points at those structures, with a free spin and the program's search for lower electronic states, in r²SCAN, r²SCAN+rVV10 and PBEsol at 570 eV, and in HSE06 and DD-PBE0 at 510 eV. (The cutoffs are smooth, and the program's warnings quote their upper ends, 10% higher.) Another method may prefer another site, spin or path than r²SCAN's. DD-PBE0 is PBE0 with 1/ε∞ of exact exchange, here 0.23. A full shell with a wide gap was tested for a magnetic state only in r²SCAN. There is no spin–orbit coupling, and no thermal or zero-point term. A cell's highest filled and lowest empty Kohn–Sham levels are given where they lie at the guest, shifted for its images, which can put them outside the gap.", "cells": "The film is modelled by 6 periodic cells, with no surface, which were chosen from 8 for a low energy and a wide gap. First the learned potential PET-MAD-S 1.6 quenched them from the melt at a median rate of about 60 K/ps, with springs to keep hot anions from pairing. r²SCAN, in an earlier build of our DFT code, then aged each by keeping whichever of over 100 local disturbances lowered it, and r²SCAN+rVV10 relaxed it to zero stress. This record uses 2 of them.", "check_against_measurements": "We found no measured energy of solution or charge level to check these against. Ten ions' bonds in silica, two silicate glasses and As₂Se₃ were a mean of 3.7% from those in X-ray absorption, and mostly too long, which missed our mark of 3%. The measured ions have compensating charges nearby, which these lack, and six are in a glass of another composition.", "known_errors": "Cells scatter by a median 0.14 eV, and in 10 trials another seed's first search moved the stablest energy by a mean of 0.15 eV (each about 6% of a typical one), and at worst by 0.65 eV. In cells four times as large, 9 energies at charge +1 moved by a mean of 0.02 eV (about 1%), 16 at +2 by 0.10 eV (2%), and 10 at higher charges by 0.25 eV (5%), and at worst by 0.53 eV. About a tenth of charged sites have a potential that is centred away from the guest, and can be further off. VASP's r²SCAN, at the same structures, differed from 21 energies of solution by a mean of 0.04 eV (1.5%). A search twice as hard found a site over 0.1 eV lower for 16 of 81 charges, and ended that much higher for 3. Real films have rarer and deeper sites, and other defects, than a few small cells do, and their density may differ.", "film_alone": {"atoms_in_a_cell": {"O": 70, "Sn": 35}, "density_g_per_cm3": 6.86, "r²SCAN_permittivity_at_Γ_as_a_median_of_three_cells": {"static": 14.66, "optical": 4.26}, "gap_at_Γ_eV": {"r²SCAN": 1.22, "r²SCAN+rVV10": 1.19, "PBEsol": 0.62, "HSE06": 2.26, "DD-PBE0": 2.8}}, "definitions": "An energy of solution is that of moving one atom from its own crystal (ferromagnetic hcp Co, relaxed in each semilocal method on a dense mesh), or from the vacuum, to the lowest site found in a cell. Any electrons go to or from the middle of that method's gap. A real contact sets another Fermi level, and each eV higher adds the charge × 1 eV, so a negative energy needn't mean that the metal dissolves. A charge is the whole cell's, and needn't be the guest's oxidation state. Its images are corrected by Kumagai and Oba's scheme. Charges from −1 to +3 were tried. A learned potential relaxed over 100 starts in a cell, in its voids and its bonds, and at each charge r²SCAN relaxed the lowest few and some others. In cell 1 r²SCAN also started from low sites found there for Cu, Ni and Ag. In cell 2 r²SCAN also started from low sites found there for Ni and Al. The guest replaces no atom, so a slow reaction with the film could end lower. A charge has values only if r²SCAN leaves no loose electron, hole or spin in the film in at least half of the cells, though the film's own bonds may take up or give a pair of electrons. A level under 0 or over the gap lies in a band. Two of the film's atoms count as bonded up to 0.33 Å over their covalent radii's sum, unless both are Si, Ge, B or P and they share two or more N, O or C neighbours. A bond is listed as broken or made only if their distance also changes by over 0.5 Å, and a metal's contacts with metals, Si or Ge aren't listed.", "references'_moments_μB": {"the_free_atom": 3.0, "an_atom_of_its_crystal": {"r²SCAN": 1.8, "r²SCAN+rVV10": 1.7, "PBEsol": 1.6}}, "methods_agree_on": {"the_sign_from_its_crystal": true, "the_sign_from_the_free_atom": true}, "doubts": ["Some of these results are doubtful; see the notes after them."], "notes_on_the_results": {"doubts": ["At charge +2 in cell 2, in r²SCAN, r²SCAN+rVV10, PBEsol, HSE06 and DD-PBE0, an electron lies in the film, away from the guest.", "At charge +2 in cell 2, the program questions the state or energy in HSE06 and DD-PBE0 (gap_may_close)."]}, "run_times": ["the guest's starting places, by geometry alone, 2 runs: 10 to 11 s each on 4 vCPUs (Intel Xeon).", "relaxations with a learned potential, and not DFT, 20 runs (106 atoms): 5 to 18 s each on one shared H100.", "relaxations at each charge, in r²SCAN at the searches' cutoff, in our DFT code, 2 runs (106 atoms): 181 to 191 s each on one H100.", "relaxations at each charge, in r²SCAN at the searches' cutoff, in our DFT code, 4 runs (106 atoms): 1,115 to 2,341 s each on 4 vCPUs (AMD EPYC 9755).", "relaxations of the film with the guest taken out, in r²SCAN at the searches' cutoff, in our DFT code, 6 runs (105 atoms): 160 to 210 s each on 4 vCPUs (AMD EPYC 9755).", "single points in r²SCAN, with the search for lower states, in our DFT code, 6 runs (105 atoms): 49 to 128 s each on 8 vCPUs (AMD EPYC 9755).", "single points in r²SCAN, then r²SCAN+rVV10, then PBEsol, with the search for lower states, in our DFT code, 6 runs (105 to 106 atoms): 126 to 1,365 s each on 8 vCPUs (AMD EPYC, AMD EPYC 9755).", "single points in HSE06, then DD-PBE0, with the search for lower states, in our DFT code, 2 runs (105 atoms): 25 to 34 s each on one H200.", "single points in HSE06, then DD-PBE0, with the search for lower states, in our DFT code, 4 runs (106 atoms): 34 to 111 s each on one H100.", "the free atom in r²SCAN, in our DFT code (1 atoms): 367 s on 8 vCPUs (AMD EPYC).", "the free atom in r²SCAN+rVV10, in our DFT code (1 atoms): 169 s on 8 vCPUs (AMD EPYC).", "the free atom in PBEsol, in our DFT code (1 atoms): 37 s on 8 vCPUs (AMD EPYC).", "the free atom in HSE06, in our DFT code (1 atoms): 197 s on 8 vCPUs (AMD EPYC).", "the free atom in DD-PBE0, in our DFT code (1 atoms): 124 s on 8 vCPUs (AMD EPYC).", "the guest's own crystal, relaxed in r²SCAN, in our DFT code (2 atoms): 24 s on 8 vCPUs (AMD EPYC).", "the guest's own crystal, relaxed in r²SCAN+rVV10, in our DFT code (2 atoms): 17 s on 8 vCPUs (AMD EPYC).", "the guest's own crystal, relaxed in PBEsol, in our DFT code (2 atoms): 10 s on 8 vCPUs (AMD EPYC)."]}